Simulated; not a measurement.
{"formula": "Hf", "space_group": "Fm-3m", "property": "Bader charges", "method": {"name": "r²SCAN, with Bader's analysis of the density", "program": "our DFT code", "known_error": "In our tests on over 100 crystals, our DFT code's and VASP's mean charges of an element differed by 0.01 e in the median, and by about 0.3 e at most, in perchlorates, where our DFT code's match a calculation with all the electrons."}, "notes": ["A Bader charge is not an oxidation state: in a salt it's usually smaller, and in an alloy it also counts how the atoms share the space.", "Our own script averages the atoms' charges, and gives any maximum of the density on a bond between two like atoms of a non-metal or metalloid to those atoms.", "Electrons between the atoms, as in an electride, count as an atom's unless the density has a maximum there.", "The values leave out spin–orbit coupling.", "The remaining notes are on the crystal's structure and ground state.", "A real form can lie above another if it is made at high pressure or temperature. DFT can also misrank two forms, as r²SCAN puts rutile above anatase, and hcp Co above bcc."], "values": {"mean_charges_e": {"Hf": 0.03}, "mean_basin_volumes_Å3": {"Hf": 22.3}, "electrons_outside_the_atoms_per_formula_unit": 0.03}, "structure": {"cell": {"a": 4.477}, "sites": [["Hf", "4a", 0, 0, 0]], "relaxed_in": "r²SCAN", "starting_structure": "a calculated one from the Alexandria database"}, "ground_state": {"method": "r²SCAN", "program": "our DFT code", "energy_above_hull_meV_per_atom": 85, "magnetic_order": "none"}, "notes_on_the_results": {"notes": ["The density has maxima away from the nuclei, whose 0.03 electrons per formula unit belong to no atom.", "The remaining notes are on the crystal's structure and ground state.", "Another structure of this formula, a measured one (COD 1539076) in space group P6_3/mmc, lies 85 meV per atom below the crystal."]}, "run_times": {"this_property": ["Our DFT code, r²SCAN single point with Bader charges (1 atom, 21×21×21 k-mesh): 4 s on 4 vCPUs (AMD EPYC)."]}}